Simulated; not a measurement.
{"fragment": "TaBr", "formula": "TaBr", "face": "TaSi₂(10-12)", "about": "Part of a network of reactions for the thermal atomic layer deposition of TaSi2 on itself. The slab was cut from the crystal at rev-vdW-DF2's lattice (a = 4.800, c = 6.586 Å), and is 7.6 Å thick, with its lowest 52% of atoms held and Si outermost. In rev-vdW-DF2 it had the lowest surface energy of 24 endings of 6 low-index faces that aren't polar, each in its smallest cell, at chemical potentials midway between those of the film's equilibria with its two neighbouring solids. In rev-vdW-DF2's tests of this slab with Cl, CO and an adatom, a finer k-mesh than the energies' moved an energy of adsorption by up to 0.009 eV (0.6%), a wider cell (where the site was the same) by 0.01 eV (0.7%), and more held layers by 0.06 eV (3.8%), where the percentages are of those energies' mean size.", "method": "Plane-wave PAW DFT. rev-vdW-DF2 made the structures and vibrations, from starts that learned potentials proposed, and r²SCAN+rVV10, optB88-vdW and RPBE are single points on those structures. optB88-vdW is close kin to rev-vdW-DF2, so their agreement shows little, and RPBE has no dispersion, so it binds large fragments too weakly. A star marks what is adsorbed. Each fragment is alone in its cell on a clean face, where a film that grows is crowded and rough. Energies are electronic, with no zero-point energy unless they say so. The slab is Ta27Si60, with its lowest 45 atoms held, in a cell of 1.53 nm² by 25 Å, with a dipole correction. Its k-mesh is 2×2 shifted for structures and 3×3 shifted for energies, which are extrapolated from a Gaussian smearing of 0.2 eV. Each energy had a search for lower electronic states. rev-vdW-DF2's also tested for a magnet, and the other methods have spin only where it found one. Free molecules and solids were relaxed in rev-vdW-DF2 too, in cells and meshes of their own, and each method has one cutoff for them and the slab. Atoms count as bonded within 1.22 times the sum of their covalent radii plus 0.1 Å, and hollows of different stacking aren't told apart. Wavenumbers are with the slab held still, so by the reduced mass the stretch of a bond to one of its atoms is too low, by up to about half where that atom is much the lighter.", "search": "The learned potential PET-MAD relaxed 40 starts, which were made by docking it at random sites. It then tried 16 changes to the lowest. Another learned potential relaxed 48 more starts. DFT relaxed 2 of the proposed structures.", "known_errors": ["Against 9 binding energies of H, O and small molecules on Ru, Rh and Ir, derived from measurements, the mean absolute error was 0.33 eV (29% of the mean size) in rev-vdW-DF2, 0.49 (43%) in r²SCAN+rVV10, 0.33 (29%) in optB88-vdW and 0.29 (25%) in RPBE. In rev-vdW-DF2, all of them were too strong. RPBE's error is mostly that of NH₃ and two alkanes, which it binds too weakly or not at all. In rev-vdW-DF2, 7 differences between them of over 0.2 eV (0.61 on average) were 25% off, and 100% had the right sign. So rev-vdW-DF2 missed our pass mark (0.2 eV and 25%, with differences under 50% off and 85% right in sign). Trends between faces are barely tested. No measured case had a halogen, a precursor or a large ligand, or was on Mo or a compound.", "In all 26 whole reactions that were checked against tabulated enthalpies (of metal halides, carbonyls and RuO₄), all four methods put the way from the gaseous precursor to the film too far uphill, by a mean 1.6 to 1.9 eV a molecule (47% to 57% of the mean size). Their spread doesn't show this error, and how it's shared among the steps is unknown.", "A random 75 early fragments were searched again, about three times as hard and from another seed. In rev-vdW-DF2 that found a state over 0.1 eV lower (3% of a mean formation energy) in 6 of them, by at most 0.8 eV. The larger ones among them had had about 50 to 65 starts on PET-MAD, where later ones have 112."], "formation_energy_eV": {"reaction": "Ta(solid) + HBr(g) → TaBr* + 0.5 H2(g)", "rev-vdW-DF2": -1.74, "r²SCAN+rVV10": -1.97, "optB88-vdW": -1.77, "RPBE": -1.67, "range": "0.30 eV, 17% of their mean size (0.23 eV without RPBE)", "signs": "agree"}, "in_rev-vdW-DF2": {"bonded": "Ta to 5 Si and 2 Ta", "bonds_to_the_slab_Å": {"Ta1–Si(s)": [2.55, 2.56, 2.65, 2.67, 2.74], "Ta1–Ta(s)": [3.15, 3.2]}, "own_bonds_Å": {"Ta1–Br2": 2.45}, "bader_charge_e": 0.53, "bader_charges_e": {"Ta1": 1.04, "Br2": -0.51}, "work_function_eV": {"clean": 4.94, "with_it": 5.03}, "d_band_centre_of_the_bonded_atoms_when_clean_eV": 0.62, "largest_move_of_a_slab_atom_Å": 0.28, "wavenumbers_cm-1": "29 33 95 119 143 255", "poses_and_their_eV_above_it_on_the_structures_mesh": [["Ta to 5 Si and 2 Ta", 0.0], ["Ta to 3 Si and 3 Ta", 0.3]], "structure_Å": "Ta1 0.00 0.00 0.88; Br2 0.30 -0.34 3.29; Si(s) -0.18 0.16 -1.67; Ta(s) -2.59 -0.78 -0.73; Ta(s) 0.58 2.68 -0.77; Si(s) 1.65 -1.41 -0.67; Si(s) -0.76 -2.47 -0.02; Si(s) 2.32 0.91 -0.01; Si(s) -1.81 1.61 0.09"}, "run_times": ["a search for a fragment's poses with the learned potential PET-MAD (89 atoms): 300 s on 16 vCPUs (AMD EPYC).", "relaxations with a learned potential, and not DFT (89 atoms): 9 s on one shared H100.", "rev-vdW-DF2 relaxation of a slab, 3 runs (87 to 89 atoms): 36 to 238 s each on 16 vCPUs (AMD EPYC).", "rev-vdW-DF2 single point on a slab, with a search for lower electronic states, 3 runs (87 to 89 atoms): 24 to 391 s each on 16 vCPUs (AMD EPYC).", "r²SCAN+rVV10 single point on a slab, with a search for lower electronic states, 2 runs (87 to 89 atoms): 135 to 259 s each on 16 vCPUs (AMD EPYC).", "optB88-vdW single point on a slab, with a search for lower electronic states, 2 runs (87 to 89 atoms): 43 to 120 s each on 16 vCPUs (AMD EPYC).", "RPBE single point on a slab, with a search for lower electronic states, 2 runs (87 to 89 atoms): 48 to 71 s each on 16 vCPUs (AMD EPYC).", "rev-vdW-DF2 force constants of an adsorbate by finite differences in the DFT code (89 atoms): 301 s on 16 vCPUs (AMD EPYC)."]}